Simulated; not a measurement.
{"formula": "BaPdSi", "space_group": "P2_1/c", "property": "electric field gradients and quadrupole couplings", "method": {"name": "r²SCAN", "program": "our DFT code", "known_error": "In our tests on 74 crystals, 83 quadrupole couplings of various elements lay typically 10% from the measured ones, and within 25% four times in five, though small ones can be far off."}, "notes": ["The gradients are for atoms at rest. Vzz is the tensor's principal value of largest size. A coupling is the size of eQVzz/h, for the isotope's tabulated quadrupole moment Q (Stone, IAEA, INDC(NDS)-0833, 2021).", "The gradient at Pd is what is left of large parts that cancel. In our repeats of gradients over 0.3 × 10²¹ V/m² that passed our other checks, our DFT code's and VASP's sizes differed by over a quarter at 3 of 36 sites of Pd and 12 of 55 of Pt."], "caution": "Some of these results are doubtful; see the notes after them.", "structure": {"cell": {"a": 6.679, "b": 6.698, "c": 7.91, "beta": 118.8}, "sites": [["Ba", "4e", 0.1862, 0.1348, 0.3809], ["Pd", "4e", 0.3995, 0.6076, 0.3235], ["Si", "4e", 0.3094, 0.6464, 0.5827]], "relaxed_in": "r²SCAN", "starting_structure": "a guess, made by putting other elements into a known structure and scaling its cell"}, "values": {"sites": {"Ba": {"Vzz_1e21_V_per_m2": 5.25, "asymmetry": 0.65, "Vzz_axis": "at 78° to its shortest bond (to Pd)", "isotope": "137Ba", "quadrupole_coupling_size_MHz": 29.9, "highest_NQR_line_MHz": 16.0}, "Pd": {"Vzz_1e21_V_per_m2": 11.8, "asymmetry": 0.48, "isotope": "105Pd", "quadrupole_coupling_size_MHz": 188, "highest_NQR_line_MHz": 54.0}, "Si": {"Vzz_1e21_V_per_m2": -3.11, "asymmetry": 0.86}}}, "ground_state": {"method": "r²SCAN", "program": "our DFT code", "energy_above_hull_meV_per_atom": 43, "magnetic_order": "none"}, "notes_on_the_results": {"notes": ["At Pd and Si, a coarser mesh of k-points may change the gradient by up to a quarter, or by 0.04 × 10²¹ V/m² where it is small.", "Where the asymmetry is near 1, Vzz's sign and axis say little.", "The remaining notes are on the crystal's structure and ground state.", "The crystal lies 43 meV per atom above another structure of this formula, one from the Materials Project in space group P2_13."]}, "run_times": {"this_property": ["Our DFT code, r²SCAN single point with electric field gradients, 2 runs (12 atoms): 11 s (300 k-points) and 23 s (640 k-points) on 16 vCPUs (AMD EPYC)."]}}